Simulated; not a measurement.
{"material": "amorphous Al₇₅B₁₅Si₁₀ oxide", "family": "silicate glasses and oxynitrides", "design": {"base": "Al", "second": "B", "second_percent": 15, "third": "Si", "third_percent": 10, "fourth": null, "fourth_percent": 0, "nitrogen": 0}, "nominal_atomic_percent": {"Al": 29.41, "B": 5.88, "O": 60.78, "Si": 3.92}, "method": "One cell of this glass, which learned potentials quenched from the melt and DFT then relaxed. One cell's values scatter about the glass's. Springs kept the hot anions from pairing. So fast a quench leaves more disorder than a real glass has, and the composition may really crystallise or unmix. VASP then calculated the cells in r²SCAN+rVV10 at one k-point, without spin. A cell counts as relaxed if no force is over 0.15 eV/Å. A learned potential proposes how the ions follow a strain or a field, and directions in which it slides are pinned. That can leave one cell's modulus a fifth too high. The moduli are Voigt's averages, an upper bound. Neighbours are counted within 1.32 times the cation's usual distance to its three nearest anions, and their means are over the cations. The mean bond length averages each kind of bond's median. The formation energy is from the elements' crystals and molecules, whose runs had their own cutoff and k-meshes, with no correction. The electrons' responses are plain r²SCAN's. The spectrum is of independent electrons on a finer mesh, with the empty bands raised by HSE06's shift. Tauc's line is fitted where α is 30,000 to 200,000 per cm, and no gap is given where it ends well below the cells' lowest transitions. The index is at 633 nm, from ε∞ in a finite field, with that spectrum's dispersion.", "check_against_measurements": {"summary": "Against measurements on dense films and bulk glasses of oxides and oxynitrides, this method's mean error, and its root-mean-square error in a change, were: density 1% low and 5% (45 cases); Young's modulus 18% low and 21% (29 cases); index 1% high and 3% (34 cases); dielectric constant κ 3% low and 37% (76 cases); Tauc gap 13% low and 23% (31 cases, and 1 with no value). Over amorphous materials of all sorts, they were 1% high and 2% for 50 bond lengths, and 1% high and 13% for 53 coordination numbers. No formation energy or thermal conductivity was compared.", "properties": {"density": {"bar": "met", "least_change_taken_as_resolved": "12%"}, "Young's modulus": {"bar": "missed, with an error in a change of 21% (23% among films), against a bar of 11% and 64% for predicting no change", "least_change_taken_as_resolved": "26%"}, "refractive index": {"bar": "missed, with an error in a change of 4.1% among films, against a bar of 3.5% and 19% for predicting no change", "least_change_taken_as_resolved": "7%"}, "dielectric constant κ": {"bar": "missed, with an error in a change of 37% (45% among films), against a bar of 15% and 90% for predicting no change", "least_change_taken_as_resolved": "45%"}, "Tauc gap": {"bar": "missed, with an error in a change of 23%, against a bar of 9% and 39% for predicting no change", "least_change_taken_as_resolved": "26%"}, "mean bond length": {"bar": "missed, with an error in a change of 2.7% among films, against a bar of 2% and 22% for predicting no change", "least_change_taken_as_resolved": "4%"}, "mean coordination number": {"bar": "missed, with an error in a change of 13% (15% among films), against a bar of 10% and 69% for predicting no change", "least_change_taken_as_resolved": "17%"}}}, "atoms_in_the_cell": {"Al": 30, "B": 6, "O": 62, "Si": 4}, "density_g_per_cm3": 2.837, "youngs_modulus_gpa": 118.461, "mean_coordination": 4.275, "mean_bond_length_angstrom": 1.745, "formation_energy_ev_per_atom": -3.076, "bulk_modulus_gpa": 85.469, "shear_modulus_gpa": 46.675, "failures": [], "structure_from_the_learned_potential": {"cubic_cell_side_angstrom": 10.51, "positions_angstrom": {"Al": [[9.606, 4.406, 8.488], [0.74, 8.166, 6.083], [6.425, 4.075, 8.327], [3.604, 1.68, 2.116], [3.887, 7.67, 4.913], [9.646, 9.95, 10.314], [1.37, 6.835, 3.564], [0.597, 2.747, 6.336], [9.894, 5.473, 5.575], [3.494, 2.722, 4.976], [6.359, 8.05, 3.674], [3.191, 3.008, 8.179], [0.527, 1.86, 9.244], [8.422, 5.739, 10.341], [9.027, 2.662, 0.746], [9.956, 10.218, 7.277], [6.688, 5.545, 3.795], [6.847, 8.465, 9.63], [0.784, 3.672, 3.454], [4.239, 0.111, 9.785], [8.059, 0.502, 2.295], [5.267, 9.634, 1.573], [6.698, 9.38, 6.472], [5.267, 0.187, 4.173], [8.551, 1.116, 5.679], [0.488, 6.848, 0.092], [9.122, 9.284, 4.203], [9.018, 7.558, 2.365], [6.618, 3.662, 1.63], [3.227, 5.999, 9.517]], "B": [[3.677, 5.392, 4.652], [1.096, 2.133, 1.439], [2.041, 5.15, 1.406], [4.271, 5.503, 7.203], [4.762, 3.021, 10.45], [5.101, 7.798, 7.486]], "O": [[8.146, 4.296, 0.825], [7.495, 2.086, 1.566], [10.252, 6.851, 6.456], [7.381, 8.853, 4.907], [2.803, 9.761, 9.364], [8.176, 5.129, 5.116], [4.024, 2.284, 6.682], [3.324, 4.756, 8.143], [7.671, 6.845, 3.152], [8.704, 0.549, 4.017], [1.896, 7.168, 9.337], [6.411, 2.386, 7.881], [4.787, 2.82, 1.31], [10.205, 4.179, 6.844], [1.544, 2.484, 7.914], [9.731, 3.18, 4.31], [9.317, 0.729, 0.929], [9.686, 2.938, 9.521], [4.186, 4.18, 4.409], [8.471, 9.217, 2.416], [5.682, 7.958, 1.952], [3.59, 5.915, 5.965], [0.496, 8.755, 10.391], [4.358, 6.81, 8.059], [8.126, 10.373, 6.936], [10.509, 2.93, 1.791], [10.137, 9.452, 5.635], [6.271, 0.07, 2.704], [4.136, 1.497, 3.852], [2.114, 4.275, 2.412], [5.49, 4.886, 7.115], [7.053, 3.82, 3.426], [7.924, 4.901, 8.683], [6.355, 8.246, 7.929], [10.136, 5.669, 9.546], [5.648, 3.93, 9.985], [3.97, 2.229, 9.609], [0.925, 9.014, 7.668], [4.949, 0.246, 8.172], [1.899, 1.77, 2.48], [9.379, 6.859, 0.885], [5.648, 9.537, 10.36], [10.308, 7.886, 3.514], [7.584, 2.526, 5.604], [2.382, 4.877, 0.118], [1.422, 6.438, 1.656], [5.829, 0.465, 5.841], [10.112, 1.355, 6.49], [10.29, 0.335, 8.915], [8.405, 9.039, 9.624], [4.678, 9.067, 3.928], [4.288, 6.689, 0.198], [3.195, 6.309, 3.73], [6.876, 6.815, 10.432], [5.573, 6.694, 4.508], [3.973, 0.25, 1.148], [5.871, 5.327, 1.979], [0.507, 5.363, 4.186], [2.063, 8.018, 4.954], [4.801, 8.435, 6.339], [1.432, 1.779, 0.186], [1.746, 2.951, 5.02]], "Si": [[5.398, 1.395, 7.182], [8.189, 3.572, 4.587], [5.62, 6.598, 1.013], [1.607, 8.776, 9.144]]}}, "structure_relaxed_by_dft": {"cubic_cell_side_angstrom": 10.501, "positions_angstrom": {"Al": [[9.601, 4.404, 8.481], [0.734, 8.161, 6.085], [6.424, 4.077, 8.321], [3.59, 1.68, 2.118], [3.879, 7.669, 4.903], [9.64, 9.945, 10.31], [1.367, 6.831, 3.561], [0.597, 2.739, 6.332], [9.892, 5.469, 5.573], [3.496, 2.715, 4.972], [6.347, 8.045, 3.675], [3.189, 2.996, 8.17], [0.528, 1.857, 9.237], [8.415, 5.74, 10.329], [9.013, 2.67, 0.746], [9.936, 10.208, 7.278], [6.681, 5.539, 3.791], [6.851, 8.46, 9.615], [0.79, 3.659, 3.457], [4.246, 0.115, 9.772], [8.052, 0.51, 2.291], [5.266, 9.634, 1.567], [6.693, 9.372, 6.471], [5.261, 0.191, 4.166], [8.538, 1.119, 5.676], [0.487, 6.839, 0.095], [9.114, 9.282, 4.197], [9.007, 7.554, 2.364], [6.606, 3.663, 1.62], [3.229, 5.999, 9.5]], "B": [[3.679, 5.389, 4.639], [1.083, 2.124, 1.446], [2.052, 5.134, 1.403], [4.264, 5.498, 7.193], [4.757, 3.019, 10.445], [5.091, 7.792, 7.481]], "O": [[8.135, 4.301, 0.824], [7.482, 2.088, 1.563], [10.247, 6.841, 6.468], [7.376, 8.843, 4.904], [2.809, 9.756, 9.358], [8.176, 5.132, 5.104], [4.02, 2.276, 6.676], [3.324, 4.745, 8.133], [7.659, 6.842, 3.145], [8.697, 0.555, 4.012], [1.893, 7.162, 9.335], [6.404, 2.391, 7.878], [4.776, 2.821, 1.319], [10.192, 4.171, 6.837], [1.541, 2.479, 7.909], [9.731, 3.174, 4.312], [9.31, 0.732, 0.93], [9.676, 2.933, 9.511], [4.192, 4.174, 4.406], [8.464, 9.214, 2.407], [5.673, 7.96, 1.954], [3.58, 5.914, 5.957], [0.495, 8.749, 10.39], [4.341, 6.81, 8.059], [8.11, 10.374, 6.937], [10.493, 2.94, 1.792], [10.118, 9.439, 5.637], [6.27, 0.067, 2.705], [4.134, 1.499, 3.845], [2.122, 4.255, 2.41], [5.494, 4.894, 7.111], [7.047, 3.817, 3.42], [7.921, 4.904, 8.679], [6.354, 8.232, 7.921], [10.137, 5.662, 9.538], [5.652, 3.928, 9.983], [3.972, 2.218, 9.599], [0.926, 9.01, 7.665], [4.961, 0.234, 8.16], [1.881, 1.756, 2.496], [9.369, 6.855, 0.884], [5.658, 9.531, 10.349], [10.3, 7.88, 3.511], [7.577, 2.533, 5.61], [2.4, 4.867, 0.113], [1.42, 6.424, 1.656], [5.834, 0.466, 5.828], [10.104, 1.347, 6.481], [10.288, 0.331, 8.911], [8.418, 9.022, 9.595], [4.67, 9.06, 3.927], [4.279, 6.689, 0.198], [3.188, 6.311, 3.718], [6.871, 6.817, 10.426], [5.557, 6.684, 4.499], [3.973, 0.257, 1.144], [5.862, 5.325, 1.978], [0.515, 5.356, 4.186], [2.058, 8.013, 4.956], [4.794, 8.429, 6.331], [1.425, 1.772, 0.191], [1.751, 2.953, 5.024]], "Si": [[5.4, 1.392, 7.171], [8.186, 3.569, 4.581], [5.611, 6.598, 1.013], [1.609, 8.772, 9.143]]}}, "run_times": ["melt and quench on the learned potential PET-MAD-S 1.6 (with VASP's single points, to correct its pressure), 6 runs (102 atoms): 6,378 to 6,728 s each on 4 vCPUs (AMD EPYC).", "r²SCAN+rVV10 relaxation in VASP, 6 runs (102 atoms): 224 to 425 s each on 16 vCPUs (AMD EPYC).", "r²SCAN response to a field in VASP, 4 runs (102 atoms): 719 to 1,046 s each on 16 vCPUs (AMD EPYC, Intel Xeon).", "r²SCAN+rVV10 force constants in VASP, 4 runs (102 atoms): 455 to 771 s each on 16 vCPUs (AMD EPYC).", "r²SCAN+rVV10 elastic constants in VASP, 6 runs (102 atoms): 579 to 1,061 s each on 16 vCPUs (AMD EPYC, Intel Xeon).", "HSE06 levels in VASP, 4 runs (102 atoms): 89 to 170 s each on 16 vCPUs (AMD EPYC, Intel Xeon).", "r²SCAN optical spectrum in VASP, 4 runs (102 atoms): 528 to 660 s each on 16 vCPUs (AMD EPYC)."]}